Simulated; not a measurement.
{"formula": "PbInBr2F", "space_group": "Pmmn", "property": "band gap", "method": {"name": "HSE06, without phonons or spin–orbit coupling, but for the values that name the coupling", "program": "dft", "known_error": "In our tests on ten halides of Tl or Pb, HSE06 without spin–orbit coupling missed the measured gap by 0.3 eV on average, either way."}, "notes": ["HSE06's band edges were sought on its k-mesh, at points where the ground state's bands lie at or near their edges, and where its own levels pointed to a narrower gap. So a place that symmetry doesn't fix is usually taken from those bands, and is only rough.", "The change that spin–orbit coupling makes to the gap is from HSE06 made self-consistent with it.", "In our tests on five halides of Tl or Pb, HSE06's gap with the coupling was 0.4 to 1.0 eV narrower than the measured one.", "Coordinates of k are in the reciprocal axes of the conventional cell."], "values": {"band_gap_eV": 3.01, "gap_type": "indirect", "valence_top_at": "zone-boundary point k = (0.5, 0, 0.5)", "conduction_bottom_at": "Γ", "least_direct_gap_eV": 3.05, "least_direct_gap_at": "near k = (0.48, 0, 0.5)", "band_gap_with_spin_orbit_eV": 2.62, "least_direct_gap_with_spin_orbit_eV": 2.73}, "structure": {"origin_choice": 2, "cell": {"a": 4.434, "b": 8.024, "c": 8.063}, "sites": [["Pb", "2a", 0.25, 0.25, 0.126], ["In", "2b", 0.25, 0.75, 0.4504], ["Br", "4e", 0.25, 0.502, 0.7914], ["F", "2a", 0.25, 0.25, 0.4059]], "relaxed_in": "r²SCAN+rVV10", "starting_structure": "a calculated one from the Alexandria database"}, "ground_state": {"method": "r²SCAN+rVV10", "program": "dft", "energy_above_hull_meV_per_atom": 80, "band_gap_eV": 2.56, "band_gap_with_spin_orbit_eV": 2.17, "magnetic_order": "none"}, "notes_on_the_results": {"notes": ["The remaining notes are on the crystal's structure and ground state.", "The crystal's relaxation began in space group P2_1/m with 10 atoms in the primitive cell, and ended within 0.03 Å of the higher symmetry of space group Pmmn."]}, "run_times": {"this_property": ["HSE06 single point with band energies, 2 runs (10 atoms): 6 s (12 k-points, bands at 2 k-points) and 21 s (45 k-points, bands at 8 k-points) on 16 vCPUs.", "HSE06+SOC single point with band energies (10 atoms, 12 k-points, bands at 2 k-points): 77 s on 16 vCPUs (Intel Xeon).", "Together these used 28 vCPU-minutes."]}}